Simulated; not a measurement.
{"formula": "LaCoF7", "space_group": "P2_1/c", "property": "magnetic ground state among collinear orders", "method": {"name": "r²SCAN+U (U = 2.3 eV on Co)", "program": "dft", "known_error": "On oxides and halides with a U in our tests, it told rightly whether a magnet has a net moment or is an antiferromagnet in 158 of 184, missed measured ordered moments by 0.3 μB on average, and gave an order to 10 of 11 that really have none. Its competing phases and elements may have used any of our builds. Put on one zero, their energies agreed within 0.13 meV per atom in nine of ten, but about one magnetic run in fifty ended in another state."}, "notes": ["The moments are spins alone, and a site's is that within a sphere whose radius is about 0.4 of its atom's shortest bond.", "In our tests on five chlorides and bromides, the gap in r²SCAN with a U was up to 1.5 eV too narrow. We have tested no fluoride, whose gap may be several eV too narrow."], "caution": "Some of these results are doubtful; see the notes after them.", "structure": {"cell": {"a": 9.088, "b": 5.31, "c": 12.185, "beta": 119.12}, "sites": [["La", "4e", 0.1911, 0.2363, 0.2614], ["Co", "4e", 0.2775, 0.7428, 0.0418], ["F", "4e", 0.041, 0.6392, 0.7223], ["F", "4e", 0.0536, 0.7368, 0.9552], ["F", "4e", 0.2702, 0.5678, 0.1646], ["F", "4e", 0.2706, 0.0248, 0.1183], ["F", "4e", 0.2863, 0.0412, 0.4667], ["F", "4e", 0.2896, 0.5801, 0.4221], ["F", "4e", 0.5014, 0.7364, 0.1318]], "relaxed_in": "r²SCAN+U (U = 2.3 eV on Co)", "starting_structure": "a guess, made by putting other elements into another crystal's structure, and relaxing or resizing it with learned potentials"}, "values": {"magnetic_order": "antiferromagnetic", "kind_of_order_is_decided_in_this_method": false, "net_moment_μB_per_formula_unit": 0.0, "site_moments_μB": {"Co": [0.89, -0.89]}, "list_of_orders": [{"order": "the ground state's order (spins opposed in half of the Co–Co pairs at 5.30 Å and all at 5.40 Å)", "energy_meV_per_magnetic_atom": -0.3}, {"order": "spins opposed in 3/4 of the Co–Co pairs at 5.30 Å and half at 5.40 Å", "energy_meV_per_magnetic_atom": -0.3}, {"order": "spins opposed in half of the Co–Co pairs at 5.30 Å and none at 5.40 Å", "energy_meV_per_magnetic_atom": -0.3}, {"order": "spins opposed in all of the Co–Co pairs at 5.30 Å and half at 5.40 Å", "energy_meV_per_magnetic_atom": -0.3}, {"order": "parallel spins", "energy_meV_per_magnetic_atom": 0}]}, "ground_state": {"method": "r²SCAN+U", "program": "dft", "energy_above_hull_meV_per_atom": 0}, "notes_on_the_results": {"notes": ["By their coarse meshes of k-points, the list's energies can be several meV off.", "The lowest orders that were compared lie within 1 meV per magnetic atom of each other, so in this method the crystal would order only below about 10 K, if at all, unless other pairs of spins couple more strongly.", "The magnetic order is undecided, since the lowest states are too close to rank with confidence. One of them has a net moment of 0.5 μB per formula unit, and the values are for another. Spins are opposed in half of the Co–Co pairs at 5.30 Å and in all at 5.38 Å. The spins form alternating (100) layers, 3.5 to 4.4 Å apart.", "This is the lowest state found from 19 collinear starts. The list's distances and energies, per Co, are from rougher runs with fewer k-points, on the structure relaxed from parallel spins. With the full k-points, and relaxed only where that promised a gain, this state lies 0.3 meV per Co below parallel spins. Relaxing this order promised next to no gain, so its structure is the one to which the parallel start relaxed. The gap depends on the order: in r²SCAN+U and on the same k-points, another state, with a net moment of 0.5 μB per formula unit, has a gap that is 0.11 eV narrower. The list leaves out further states, from −0.2 up.", "The electrons with a U may settle in several states, and this is the lowest that a search found in this cell. With parallel spins, the high-spin state, with moments of up to 3.4 μB, lies 29 meV per atom higher."]}}